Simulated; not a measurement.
{"formula": "PdBiSb", "space_group": "P4/nmm", "property": "plasma frequency and Fermi velocity", "method": {"name": "r²SCAN+rVV10", "program": "The DFT code and BoltzTraP2 26.3.1", "known_error": "In our tests on 28 metals, its plasma frequencies missed the measured ones by 13% in the median and were mostly too high, most of all in the magnets Fe and FeSn, at 1.7 and 2.6 times the measured."}, "notes": ["BoltzTraP2 interpolated the bands from 16240 irreducible k-points. The sums over the Fermi surface are at 300 K, without spin–orbit coupling. The plasma frequency is Drude's, unscreened. All electrons are taken to have one mean free path λ, which isn't calculated. Correlations that make electrons heavier are left out."], "caution": "The crystal's structure or ground state is in some doubt; see the notes after the results.", "structure": {"origin_choice": 2, "cell": {"a": 4.722, "c": 6.652}, "sites": [["Pd", "2c", 0.25, 0.25, 0.2734], ["Bi", "2a", 0.75, 0.25, 0], ["Sb", "2b", 0.75, 0.25, 0.5]], "relaxed_in": "r²SCAN+rVV10", "starting_structure": "a calculated one from the Alexandria database"}, "values": {"plasma_frequency_eV": 4.73, "rms_fermi_velocity_1e5_m_per_s": 8.2, "resistivity_times_mean_free_path_1e-16_ohm_m2": 19.4, "lowest_plasma_frequency_eV": 4.1, "highest_plasma_frequency_eV": 5.01, "resistivity_times_mean_free_path_along_best_axis_1e-16_ohm_m2": 17.7, "resistivity_times_mean_free_path_along_worst_axis_1e-16_ohm_m2": 23.9}, "ground_state": {"method": "r²SCAN+rVV10", "program": "dft", "energy_above_hull_meV_per_atom": 53, "magnetic_order": "none"}, "notes_on_the_results": {"notes": ["The plasma frequency is 5.01 eV in the ab plane and 4.10 along c, with a root mean square of 4.73. On their own k-mesh, these sums have 0.31 states per eV and atom at the Fermi level.", "The resistivity times λ is 17.7 × 10⁻¹⁶ Ω m² in the ab plane and 23.9 along c, with a harmonic mean of 19.4.", "The remaining notes are on the crystal's structure and ground state.", "Another structure of this formula, one built by analogy with a form of PtBiSb, in space group P2_13, lies 36 meV per atom below the crystal."]}, "run_times": {"this_property": ["r²SCAN+rVV10 single point with band energies (6 atoms, 294 k-points, bands at 60 k-points): 18 s on 4 vCPUs (Intel Xeon).", "r²SCAN+rVV10 single point with band energies, 22 runs (6 atoms, 294 k-points): from 8 s (bands at 320 k-points) to 43 s (bands at 1,960 k-points) on 16 vCPUs, summing to 8.2 min.", "BoltzTraP2, band interpolation and Boltzmann transport, 5 runs (6 atoms, 5 bands): from 7 s (60 irreducible k-points) to 38 s (2,205 irreducible k-points) on 4 vCPUs (AMD EPYC), summing to 78 s.", "BoltzTraP2, band interpolation and Boltzmann transport, 2 runs (6 atoms, 5 bands): 3.2 min (5,880 irreducible k-points) and 24 min (16,240 irreducible k-points) on 32 vCPUs.", "Together these used 17 vCPU-hours."]}}